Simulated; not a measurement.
{"formula": "VPd9In2", "space_group": "P4/mmm", "property": "altermagnetism and spin splitting", "method": {"name": "r²SCAN", "program": "dft", "known_error": "Its classing of a given order agreed with a second analysis for all 137 antiferromagnets in our tests, so it is as sure as the calculated order and structure."}, "notes": ["In the calculated order, spins are opposed in all of the V–V pairs at 3.94 Å and in none at 5.57 Å. The real crystal's pattern can be another.", "The remaining notes are on the crystal's structure and ground state.", "r²SCAN can give a metal moments that are too large, or that the real one lacks, and can choose the wrong order."], "structure": {"cell": {"a": 3.94, "c": 11.959}, "sites": [["V", "1a", 0, 0, 0], ["Pd", "1c", 0.5, 0.5, 0], ["Pd", "2e", 0, 0.5, 0.5], ["Pd", "2h", 0.5, 0.5, 0.3275], ["Pd", "4i", 0, 0.5, 0.156], ["In", "2g", 0, 0, 0.3316]], "relaxed_in": "r²SCAN", "starting_structure": "a calculated one from the Alexandria database"}, "values": {"is_altermagnet": false, "largest_spin_moment_within_a_sphere_μB": 1.47}, "ground_state": {"method": "r²SCAN", "program": "dft", "energy_above_hull_meV_per_atom": 8, "magnetic_order": "antiferromagnetic"}, "notes_on_the_results": {"notes": ["It isn't an altermagnet, since a translation takes one spin's atoms to the other's, which makes the two spins' bands the same at every k-point. None of the orders that were searched is one."]}}